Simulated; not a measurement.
{"formula": "La2RhPt", "space_group": "Amm2", "property": "plasma frequency and Fermi velocity", "method": {"name": "r²SCAN", "program": "The DFT code and BoltzTraP2 26.3.1", "known_error": "In our tests on 28 metals, its plasma frequencies missed the measured ones by 13% in the median and were mostly too high, most of all in the magnets Fe and FeSn, at 1.7 and 2.6 times the measured."}, "notes": ["BoltzTraP2 interpolated the bands from 342 irreducible k-points. The sums over the Fermi surface are at 300 K, without spin–orbit coupling. The plasma frequency is Drude's, unscreened. All electrons are taken to have one mean free path λ, which isn't calculated. Correlations that make electrons heavier are left out."], "structure": {"cell": {"a": 4.38, "b": 4.005, "c": 11.137}, "sites": [["La", "2a", 0, 0, 0], ["La", "2b", 0.5, 0, 0.2761], ["Rh", "2a", 0, 0, 0.7382], ["Pt", "2b", 0.5, 0, 0.5546]], "relaxed_in": "r²SCAN", "starting_structure": "a calculated one from the Alexandria database"}, "values": {"plasma_frequency_eV": 4.4, "rms_fermi_velocity_1e5_m_per_s": 5.99, "resistivity_times_mean_free_path_1e-16_ohm_m2": 15.6, "lowest_plasma_frequency_eV": 3.93, "highest_plasma_frequency_eV": 4.66, "resistivity_times_mean_free_path_along_best_axis_1e-16_ohm_m2": 13.9, "resistivity_times_mean_free_path_along_worst_axis_1e-16_ohm_m2": 20.3}, "ground_state": {"method": "r²SCAN", "program": "dft", "energy_above_hull_meV_per_atom": 7, "magnetic_order": "none"}, "notes_on_the_results": {"notes": ["The plasma frequency is 4.66 eV along a, 4.57 along b and 3.93 along c, with a root mean square of 4.40. On their own k-mesh, these sums have 0.50 states per eV and atom at the Fermi level.", "The resistivity times λ is 13.9 × 10⁻¹⁶ Ω m² along b, 14.0 along a and 20.3 along c, with a harmonic mean of 15.6."]}, "run_times": {"this_property": ["r²SCAN single point with band energies, 3 runs (4 atoms, 480 k-points): from 22 s (bands at 136 k-points) to 37 s (bands at 320 k-points) on 4 vCPUs (AMD EPYC), summing to 92 s.", "BoltzTraP2, band interpolation and Boltzmann transport, 2 runs (4 atoms, 3 bands): 4 s (342 irreducible k-points) and 5 s (136 irreducible k-points) on 4 vCPUs (AMD EPYC).", "Together these used 6.7 vCPU-minutes."]}}